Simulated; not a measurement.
{"formula": "ZrB2", "space_group": "P6/mmm", "property": "relaxed structure and ground state", "method": {"name": "optB88-vdW", "program": "VASP 6.6.1", "in_general": "The crystal is relaxed with density functional theory in VASP, a plane-wave PAW code, using optB88-vdW, a nonlocal van der Waals functional, with spin. DFT starts from a learned potential's guess (PET-MAD or PET-OMat) where that lies near the starting structure, and from the starting structure too where the guess goes far. A few collinear magnetic orders are tried wherever a moment survives, and the relaxation keeps the starting symmetry unless such an order lowers it. All this is at 0 K, for perfectly ordered crystals, without zero-point energy, spin–orbit coupling or a Hubbard U. VASP gives the energies, forces and stresses, and our own optimiser moves the atoms and the cell, with the stress corrected for the finite cutoff."}, "values": {"volume_Å3_per_atom": 10.33, "density_g_per_cm3": 6.05, "formation_energy_eV_per_atom": -1.012, "band_gap_eV": 0.0, "magnetic_order": "none"}, "structure": {"cell": {"a": 3.169, "c": 3.563}, "sites": [["Zr", "1a", 0, 0, 0], ["B", "2d", "1/3", "2/3", 0.5]], "relaxed_in": "optB88-vdW", "starting_structure": "a measured one from the Crystallography Open Database", "before_relaxation": {"space_group": "P6/mmm", "cell": {"a": 3.165, "c": 3.52}, "sites": [["Zr", "1a", 0, 0, 0], ["B", "2d", "1/3", "2/3", 0.5]]}}, "measured": ["Measured at an unlisted temperature: a = 3.165 Å and c = 3.520 Å (Inorganic Materials (USSR) 8, 669, 1972; COD 1510856). The relaxed volume is 1.5% larger."], "notes_on_the_results": {"notes": ["Relaxed ZrB₂: space group P6/mmm, 3 atoms in the primitive cell, 10.33 Å³ per atom, 6.05 g/cm³", "Neighbours: Zr has 12 B at 2.55 Å and 8 Zr (6 at 3.17 and 2 at 3.56 Å). B has 3 B at 1.83 Å and 6 Zr at 2.55 Å.", "Formation energy: −1.012 eV per atom, from hcp Zr (space group P6_3/mmc) and α-rhombohedral B (space group R-3m).", "Magnetism: no moments. No lower state came from starting with parallel spins.", "Band gap (optB88-vdW): none, so it is a metal. Its electrons could fill whole bands, but these overlap the next by at least 1.33 eV. The density of states at the Fermi level, averaged over about 0.1 eV, is 0.09 per eV per atom."]}, "run_times": {"this_calculation": ["VASP, optB88-vdW single point, 3 runs (3 atoms, light settings): from 17 s (900 k-points) to 19 s (180 k-points, spin-polarised) on 16 vCPUs, summing to 54 s.", "The learned potential PET-OMat, finite-difference Hessian to precondition DFT's relaxation, 2 runs (3 atoms): 10 to 11 s each on 4 vCPUs (AMD EPYC).", "VASP, optB88-vdW relaxation, 2 runs (3 atoms, 3 steps): 33 s (900 k-points) and 52 s (4,335 k-points) on 16 vCPUs.", "VASP, optB88-vdW single point with band energies (3 atoms, 1,584 k-points, bands at 288 k-points): 37 s on 16 vCPUs (Intel Xeon).", "Together these used 48 vCPU-minutes."]}}